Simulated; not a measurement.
{"formula": "HoScS3", "space_group": "Pnma", "property": "relaxed structure and formation energy", "method": {"name": "r²SCAN", "program": "our DFT code", "known_error": "On compounds of trivalent lanthanides with 4f in the core in our tests, it missed measured volumes by 1.5% and five formation enthalpies by 0.1 eV per atom on average. Its competing phases and elements may have used any of our builds. Put on one zero, their energies agreed within 0.13 meV per atom in nine of ten, but about one magnetic run in fifty ended in another state."}, "notes": ["A learned potential took the relaxation's first steps, and DFT finished it. No distortion of lower symmetry was looked for, except any that an order of spins or orbitals brings, so the crystal may be unstable against one.", "The hull is built from a list of measured and predicted phases of these elements, in the same method. Most of those were relaxed by a learned potential and then loosely by DFT, which in a few left the potential's cell as it was.", "A label such as S1 counts that element's sites, in the structure's order.", "Ho is calculated as trivalent, with its 4f electrons held in the core, so their moment and levels are left out. Its PAW file is pslibrary's, regenerated with an added f projector that was set by agreement with VASP.", "Holding 4f in the core leaves false steps in formation energy from one lanthanide to the next. The energy above the hull mostly cancels these steps. A frozen 4f shell overstates the lanthanides' contraction. In our r²SCAN tests against measured cells, insulators' volumes were typically 2% too large with Pr or Nd and 1 to 2% too small with Dy to Tm, against 0.5% too large with Y, La or Lu.", "The gap in r²SCAN is usually too narrow, but the 4f levels that are left out, above all Pr's and Tb's, can really lie inside a wide gap, and make the real one narrower still."], "values": {"formation_energy_eV_per_atom": -2.295, "energy_above_hull_meV_per_atom": 9, "band_gap_eV": 2.1, "gap_is_direct": false, "least_direct_gap_eV": 2.25, "density_g_per_cm3": 4.82, "volume_Å3_per_atom": 21.07, "magnetic_order_without_4f_moments": "none", "dimensions_of_bonding": 3, "is_polar": false, "nearest_neighbours_Å": {"Sc–S": 2.52, "Ho–S": 2.72}, "neighbours": {"Ho": "8 S (6 at 2.72 to 2.89 and 2 at 3.41 Å) [1 more S at 3.99 Å]", "Sc": "6 S (2 at 2.52, 2 at 2.56 and 2 at 2.58 Å) [ScS₆ octahedron]", "S1": "2 Sc at 2.58 Å and 2 Ho at 2.72 Å", "S2": "2 Sc at 2.52 and 2.56 Å and 3 Ho (1 at 2.75, 1 at 2.89 and 1 at 3.41 Å)"}, "shortest_distances_of_other_pairs_Å": {"Ho–Sc": 3.67}, "lowest_mixture_of_other_formulas": [{"formula": "Ho2S3", "space_group": "Ia-3", "share_of_atoms": 0.5, "formation_energy_eV_per_atom": -2.411, "structure_is_by_analogy": true}, {"formula": "Sc2S3", "space_group": "Fddd", "share_of_atoms": 0.5, "formation_energy_eV_per_atom": -2.197, "structure_is_from": "the Materials Project"}], "energy_above_that_mixture_meV_per_atom": 9}, "structure": {"cell": {"a": 6.975, "b": 9.511, "c": 6.353}, "sites": [["Ho", "4c", 0.1008, 0.25, 0.4585], ["Sc", "4a", 0, 0, 0], ["S", "4c", 0.4504, 0.25, 0.6467], ["S", "8d", 0.1843, 0.5722, 0.6761]], "relaxed_in": "r²SCAN", "before_relaxation": {"source": "a calculated one from the Materials Project", "space_group": "Pna2_1", "cell": {"a": 6.992, "b": 6.37, "c": 9.539}, "sites": [["Ho", "4a", 0.1009, 0.041, 0], ["Sc", "4a", 0.0041, 0.5039, 0.2461], ["S", "4a", 0.0489, 0.3543, 0.4975], ["S", "4a", 0.1816, 0.8227, 0.6784], ["S", "4a", 0.1866, 0.8257, 0.3226]]}}, "notes_on_the_results": {"notes": ["The crystal's relaxation began in space group Pna2_1 with 20 atoms in the primitive cell, and ended within 0.03 Å of the higher symmetry of space group Pnma.", "Through its 8 S, Ho shares faces with 2 Sc, edges with 4 Ho and 4 Sc, and corners with 6 Ho and 2 Sc. Through its 6 S, Sc shares faces with 2 Ho, edges with 4 Ho, and corners with 2 Ho and 6 Sc (Sc–S–Sc 135 to 136°).", "The formation energy is relative to hcp Ho (taken without spin, though weak 5d moments would lower that metal by about 20 meV per atom in r²SCAN with 4f frozen), hcp Sc (ferromagnetic in r²SCAN, unlike the real metal; the moments lower that metal by about 40 meV per Sc atom) and orthorhombic S₈.", "No other structure of this formula was found to lie lower.", "The relaxed crystal is itself among the listed phases, one built by analogy with a form of DyScS₃.", "No moments survive from a start with parallel spins.", "The band gap is indirect, from Γ to the zone-boundary point k = (0.5, 0, 0.5). The least direct gap lies at Γ. Here k is in the reciprocal axes of the conventional cell."]}, "run_times": {"relaxation_and_ground_state": ["The learned potential PET-OMat, first guess at the structure, which DFT may not use (20 atoms): 10 s on 4 vCPUs (AMD EPYC).", "Our DFT code, r²SCAN single point (20 atoms, 24 k-points, spin-polarised): 29 s on 4 vCPUs (AMD EPYC).", "Our DFT code, r²SCAN relaxation, 2 runs (20 atoms): 13 s (96 k-points, 2 steps) and 14 s (24 k-points, 6 steps) on 16 vCPUs (AMD EPYC).", "Our DFT code, r²SCAN single point with band energies (20 atoms, 24 k-points, bands at 52 k-points): 10 s on 16 vCPUs (AMD EPYC).", "Our DFT code, r²SCAN single point with band energies (20 atoms, 24 k-points, bands at 18 k-points): 19 s on 4 vCPUs (AMD EPYC).", "Together these used 14 vCPU-minutes."]}}